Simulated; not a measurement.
{"formula": "Al2O3", "space_group": "C2/m", "property": "Bader charges", "method": {"name": "r²SCAN, with Bader's analysis of the density", "program": "our DFT code", "known_error": "In our tests on over 100 crystals, our DFT code's and VASP's mean charges of an element differed by 0.01 e in the median, and by about 0.3 e at most, in perchlorates, where our DFT code's match a calculation with all the electrons."}, "notes": ["Sites are numbered by element in the order of the structure's list, and are given only where an element's atoms differ by 0.05 e or more.", "A Bader charge is not an oxidation state: in a salt it's usually smaller, and in an alloy it also counts how the atoms share the space.", "Our own script averages the atoms' charges, and gives any maximum of the density on a bond between two like atoms of a non-metal or metalloid to those atoms.", "The remaining notes are on the crystal's structure and ground state.", "A crystal with this formula and space group has been made, but this one began from another, predicted structure, and needn't have the same arrangement of atoms.", "The gap in r²SCAN is typically 20 to 30% too narrow, by our tests."], "values": {"mean_charges_e": {"Al": 2.58, "O": -1.72}, "charges_of_unlike_sites_e": {"O1": -1.74, "O2": -1.71, "O3": -1.74, "O4": -1.7, "O5": -1.75, "O6": -1.74, "O7": -1.71, "O8": -1.7, "O9": -1.73}, "mean_basin_volumes_Å3": {"Al": 3.3, "O": 13.1}}, "structure": {"cell": {"a": 9.663, "b": 5.623, "c": 13.546, "beta": 90.57}, "sites": [["Al", "4e", 0.25, 0.25, 0], ["Al", "4i", 0.0027, 0, 0.1224], ["Al", "4i", 0.1664, 0, 0.6609], ["Al", "4i", 0.3246, 0, 0.2072], ["Al", "4i", 0.3329, 0, 0.4528], ["Al", "4i", 0.348, 0, 0.8396], ["Al", "8j", 0.0791, 0.2445, 0.34], ["O", "4i", 0.0037, 0, 0.7418], ["O", "4i", 0.1638, 0, 0.4063], ["O", "4i", 0.177, 0, 0.9165], ["O", "4i", 0.3211, 0, 0.0791], ["O", "4i", 0.3361, 0, 0.5874], ["O", "4i", 0.4945, 0, 0.7475], ["O", "8j", 0.0846, 0.2477, 0.5938], ["O", "8j", 0.0953, 0.2509, 0.0862], ["O", "8j", 0.2394, 0.2711, 0.2544]], "relaxed_in": "r²SCAN", "starting_structure": "a calculated one from the Alexandria database"}, "ground_state": {"method": "r²SCAN", "program": "our DFT code", "energy_above_hull_meV_per_atom": 53, "magnetic_order": "none"}, "notes_on_the_results": {"notes": ["The remaining notes are on the crystal's structure and ground state.", "The crystal lies 53 meV per atom above another structure of this formula, a measured one (COD 2300448) in space group R-3c."]}, "run_times": {"this_property": ["Our DFT code, r²SCAN single point with Bader charges (40 atoms, 120 k-points): 20 s on 16 vCPUs (AMD EPYC)."]}}